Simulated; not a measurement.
{"formula": "Ti4NbS8", "space_group": "R-3m", "property": "electric field gradients and quadrupole couplings", "method": {"name": "r²SCAN", "program": "dft", "known_error": "In our tests on 74 crystals, none a known magnet or with a U, 83 quadrupole couplings lay typically 10% from the measured ones, but small ones can be far off, and in four salts with nearly degenerate d orbitals Fe's Mössbauer splittings were mostly 1.6 to 3 times too large."}, "notes": ["The gradients are for atoms at rest. Vzz is the tensor's principal value of largest size. A coupling is the size of eQVzz/h, for the isotope's tabulated quadrupole moment Q (Stone, IAEA, INDC(NDS)-0833, 2021). A site's number counts its element's sites in the structure's order.", "The gradients are those of the magnetic state, whose order, uneven filling of the orbitals or slight distortion can give a site a gradient or an asymmetry that the structure's symmetry forbids. Where it makes a site's atoms differ, the largest is given. An NQR line leaves out the hyperfine field of that order, which would split it."], "caution": "Some of these results are doubtful; see the notes after them.", "structure": {"cell": {"a": 6.903, "c": 17.106}, "sites": [["Ti", "3a", 0, 0, 0], ["Ti", "9e", 0.5, 0, 0], ["Nb", "3b", 0, 0, 0.5], ["S", "6c", 0, 0, 0.2535], ["S", "18h", 0.1638, 0.8362, 0.0841]], "relaxed_in": "r²SCAN", "starting_structure": "a calculated one from the Alexandria database"}, "values": {"sites": {"Ti1": {"Vzz_1e21_V_per_m2": -2.25, "asymmetry": 0.0, "isotope": "49Ti", "quadrupole_coupling_size_MHz": 13.4, "highest_NQR_line_MHz": 2.88}, "Ti2": {"Vzz_1e21_V_per_m2": 1.83, "asymmetry": 0.83, "isotope": "49Ti", "quadrupole_coupling_size_MHz": 10.9, "highest_NQR_line_MHz": 2.17}, "Nb": {"Vzz_1e21_V_per_m2": 4.25, "asymmetry": 0.0, "Vzz_axis": "along c", "isotope": "93Nb", "quadrupole_coupling_size_MHz": 32.9, "highest_NQR_line_MHz": 5.48}, "S1": {"Vzz_1e21_V_per_m2": -0.63, "asymmetry": 0.0, "isotope": "33S", "quadrupole_coupling_size_MHz": 1.06, "highest_NQR_line_MHz": 0.528}, "S2": {"Vzz_1e21_V_per_m2": 0.76, "asymmetry": 0.52, "isotope": "33S", "quadrupole_coupling_size_MHz": 1.28, "highest_NQR_line_MHz": 0.67}}}, "ground_state": {"method": "r²SCAN", "program": "dft", "energy_above_hull_meV_per_atom": 63, "magnetic_order": "ferromagnetic", "kind_of_order_is_decided_in_this_method": false}, "notes_on_the_results": {"notes": ["At Nb, a coarser mesh of k-points changes the gradient by 5%.", "By Löwdin's projections, Nb's d orbitals hold 4.10 electrons, and dxy + dx²−y² − (dxz + dyz)/2 − dz² is +0.12, with z along the axis of Vzz. These counts move charge from anions to cations, so they compare only between sites with like neighbours, and to about 0.03 electron. A positive imbalance makes Vzz more positive, but uneven p orbitals, which aren't counted, often outweigh it.", "At Ti1, Ti2, S1 and S2, a coarser mesh of k-points may change the gradient by up to a quarter, or by 0.04 × 10²¹ V/m² where it is small.", "Where the asymmetry is near 1, Vzz's sign and axis say little.", "The remaining notes are on the crystal's structure and ground state.", "The magnetic order is undecided, since the lowest states are too close to rank with confidence. DFT often gives a metal weak moments that the real one lacks, so this one's may not be real."]}, "run_times": {"this_property": ["r²SCAN single point with electric field gradients, 2 runs (13 atoms, spin-polarised): 24 s (7×7×7 k-mesh) and 43 s (9×9×9 k-mesh) on 16 vCPUs (AMD EPYC).", "r²SCAN single point (13 atoms, 7×7×7 k-mesh, spin-polarised): 28 s on 16 vCPUs (AMD EPYC).", "Together these used 25 vCPU-minutes."]}}